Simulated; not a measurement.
{"material": "amorphous Sn₀.₉Zr₀.₁O₂ on monolayer MoSe₂", "family": "amorphous insulators on monolayer channels", "design": {"channel": "MoSe2", "host": "Sn", "guest": "Zr", "share": 0.1, "nitrogen": 0}, "what": "one periodic stack of amorphous Sn₀.₉Zr₀.₁O₂ and monolayer MoSe₂, with two interfaces", "formula": "Mo12Sn39Zr4H8O90Se24", "method": "A stack is periodic, with one perfect trigonal prismatic sheet of 12 formula units between the two faces of a film of the insulator. The film was melted and quenched alone by the learned potential PET-MAD, with every mass set to 25 u, and four hydrogens on each face, which extra anions balance (two H₂O in an oxide). Restraints kept it within 21 Å, the anions apart, and each hydrogen on an anion near its face. That potential, with D3's dispersion, laid the sheet on the film and set the stack's height. Then r²SCAN+rVV10 relaxed its atoms for up to about eight steps at Γ, and r²SCAN at one other k-point lined up the sheet and the film's middle by the potentials at their atoms. The insulator's edges are medians over 6 cells of the glass alone, which PET-MAD quenched and r²SCAN relaxed. They are from PBE0 with 1/ε∞ of exact exchange, in one snapshot of PET-MAD's zero-point and 300 K vibrations. The sheet is cut from the 2H crystal, as r²SCAN+rVV10 relaxes that. Its edges are the free sheet's in HSE06, each moved as spin–orbit coupling moves r²SCAN's. The code is our DFT code, but for the crystal, the spin–orbit shifts and the glass's ε∞, which are VASP's.", "check_against_measurements": {"summary": "This method failed its check, against 20 barriers for holes by photoemission on MoS₂ and WS₂ of one or more layers. A change of insulator was 1.31 eV off (root mean square), where 0.5 was allowed and predicting no change gives 1.28. The values were 1.0 eV off, and the worst, one each of TiO₂ and ZnO, 2.5 eV. Three changes of channel on silica were 0.95 eV off, against 0.57. Six conduction edges by internal photoemission were from 0.4 eV too low to 1.4 eV too high. These figures are from before hydrogen was tethered to the anions in the melt. The channel's gap, which the barrier for electrons subtracts, is unchecked, as are the density, the permittivity and the bonds.", "properties": {}}, "caveats": ["The barriers rest on the dipoles of the film's faces, which the potential and the assumed amount of hydrogen set, and the standard errors leave that out. The potential feels no long-range field, and nothing keeps a film unpolarised. So a stack's barriers are for the film's middle, between faces whose own can differ by 2 eV. An insulator that is grown on a sheet may meet it quite differently, and its screening of the sheet's gap isn't included.", "A stack has a gap if r²SCAN gives it over 0.3 eV at its one k-point. The others are averaged in, and the mean is unsound if they are the majority.", "By our own rule, a cell is partly crystallised if its cations' strongest Bragg peak is over half a perfect crystal's. Glassy ones have 0.15 to 0.4 of it, and some lie between.", "The hybrid's gaps of these glasses can miss those of real films by about 2 eV either way. Silica's is 9.9 eV against a measured 8.9 (Afanas'ev and Stesmans, 2000).", "The quick quench leaves defects in some films, such as molecules of water, or silicon with under four anions."], "this_stack": {"electron_barrier_ev": -1.862, "hole_barrier_ev": 3.549, "r2scan_gap_at_one_k_point_ev": 0.133}, "mean_of_all_stacks": {"electron_barrier_ev": -1.547, "hole_barrier_ev": 3.233, "percent_with_a_gap": 62.5}, "partly_crystallised": false, "strongest_bragg_peak_of_the_cations": 0.26, "closest_pair_across_without_hydrogen": {"atoms": "Se–O", "angstrom": 2.84}, "hydrogens_on_no_anion": 0, "quench_ps": 15.3, "structure_from_learned_potential": {"lattice_angstrom": [[11.46, 0.0, 0.0], [-5.73, 9.924, 0.0], [0.0, 0.0, 27.04]], "sites_fractional": [["Mo", 0.1658, 0.6712, 0.0588], ["Se", 0.8315, 0.338, 0.9976], ["Se", 0.8326, 0.3375, 0.1198], ["Mo", 0.3323, 0.0039, 0.0591], ["Se", 0.9986, 0.6715, 0.9979], ["Se", 0.9995, 0.6706, 0.1205], ["Mo", 0.1655, 0.1708, 0.0587], ["Se", 0.8328, 0.8396, 0.9997], ["Se", 0.8323, 0.8384, 0.1207], ["Mo", 0.3331, 0.5041, 0.058], ["Se", 0.9982, 0.1702, 0.9974], ["Se", 0.9976, 0.1705, 0.1187], ["Mo", 0.4985, 0.8379, 0.059], ["Se", 0.1659, 0.505, 0.9969], ["Se", 0.1667, 0.5036, 0.1189], ["Mo", 0.4985, 0.337, 0.0588], ["Se", 0.1652, 0.0034, 0.9979], ["Se", 0.1665, 0.0057, 0.1205], ["Mo", 0.6656, 0.6713, 0.0593], ["Se", 0.3323, 0.337, 0.9967], ["Se", 0.3321, 0.3376, 0.1195], ["Mo", 0.8306, 0.0049, 0.0592], ["Se", 0.5008, 0.6724, 0.9976], ["Se", 0.4977, 0.6702, 0.1201], ["Mo", 0.6648, 0.1706, 0.059], ["Se", 0.3323, 0.8377, 0.9976], ["Se", 0.3316, 0.8374, 0.1203], ["Mo", 0.8325, 0.5047, 0.059], ["Se", 0.4986, 0.1706, 0.9977], ["Se", 0.4984, 0.1707, 0.1202], ["Mo", 0.9995, 0.8379, 0.0596], ["Se", 0.6653, 0.5047, 0.9981], ["Se", 0.6651, 0.5036, 0.1202], ["Mo", 0.9988, 0.3375, 0.0583], ["Se", 0.6648, 0.0042, 0.9976], ["Se", 0.6639, 0.0045, 0.1205], ["O", 0.0548, 0.8937, 0.5712], ["O", 0.9937, 0.408, 0.6169], ["O", 0.7722, 0.2482, 0.362], ["O", 0.5793, 0.705, 0.4587], ["O", 0.3494, 0.77, 0.6131], ["O", 0.795, 0.9601, 0.7098], ["Sn", 0.3833, 0.5293, 0.8223], ["Sn", 0.0285, 0.0128, 0.6193], ["O", 0.0084, 0.4603, 0.3665], ["O", 0.6025, 0.1915, 0.6456], ["Sn", 0.2408, 0.3945, 0.4713], ["O", 0.8432, 0.966, 0.5061], ["O", 0.661, 0.8205, 0.8654], ["O", 0.3018, 0.1146, 0.7173], ["Sn", 0.6821, 0.3085, 0.7059], ["O", 0.9447, 0.7072, 0.4788], ["O", 0.9475, 0.069, 0.373], ["O", 0.0192, 0.5588, 0.7501], ["O", 0.0701, 0.8471, 0.7643], ["O", 0.5136, 0.1926, 0.3882], ["O", 0.0158, 0.2574, 0.3058], ["O", 0.2625, 0.7972, 0.7255], ["O", 0.7227, 0.2366, 0.765], ["O", 0.5812, 0.4623, 0.4641], ["O", 0.2308, 0.5544, 0.3121], ["O", 0.1262, 0.2878, 0.4117], ["Sn", 0.1369, 0.6507, 0.4856], ["O", 0.543, 0.6829, 0.3605], ["Sn", 0.3681, 0.6044, 0.6547], ["Sn", 0.3264, 0.3149, 0.5672], ["O", 0.5312, 0.3431, 0.7128], ["O", 0.5337, 0.0116, 0.7146], ["O", 0.9313, 0.4778, 0.4791], ["O", 0.8139, 0.4533, 0.6633], ["O", 0.1132, 0.935, 0.3652], ["O", 0.1763, 0.52, 0.6828], ["O", 0.4904, 0.4344, 0.3659], ["Sn", 0.1426, 0.1133, 0.3988], ["O", 0.8023, 0.2045, 0.5444], ["O", 0.3446, 0.6529, 0.7872], ["O", 0.2727, 0.1773, 0.3405], ["Sn", 0.4829, 0.9737, 0.6429], ["Zr", 0.3439, 0.2787, 0.6815], ["O", 0.8093, 0.7611, 0.8033], ["Sn", 0.1603, 0.4008, 0.2596], ["O", 0.3553, 0.7375, 0.4788], ["Zr", 0.8745, 0.4497, 0.8046], ["O", 0.17, 0.2521, 0.5234], ["Sn", 0.4455, 0.8525, 0.763], ["O", 0.1718, 0.2748, 0.7108], ["O", 0.5437, 0.6739, 0.6096], ["O", 0.2429, 0.8497, 0.5238], ["Sn", 0.1709, 0.6822, 0.3426], ["O", 0.4383, 0.2377, 0.5295], ["O", 0.4983, 0.7663, 0.6961], ["O", 0.1126, 0.0248, 0.253], ["O", 0.4212, 0.1319, 0.2783], ["O", 0.5543, 0.5469, 0.7941], ["O", 0.0677, 0.7305, 0.6555], ["Sn", 0.5806, 0.2614, 0.5803], ["O", 0.3027, 0.237, 0.4431], ["Sn", 0.3703, 0.512, 0.3431], ["O", 0.6732, 0.296, 0.4647], ["O", 0.7989, 0.7855, 0.4049], ["Sn", 0.4417, 0.9157, 0.5167], ["Sn", 0.7734, 0.093, 0.7532], ["O", 0.6322, 0.9431, 0.7942], ["O", 0.3305, 0.8669, 0.818], ["O", 0.506, 0.0531, 0.5708], ["Sn", 0.833, 0.4556, 0.3503], ["O", 0.127, 0.2664, 0.2073], ["Sn", 0.779, 0.0331, 0.5674], ["O", 0.679, 0.4073, 0.3072], ["Sn", 0.681, 0.6357, 0.8544], ["Sn", 0.5657, 0.6784, 0.5335], ["O", 0.0609, 0.4834, 0.2304], ["O", 0.0589, 0.6184, 0.5567], ["O", 0.9395, 0.2615, 0.7132], ["O", 0.476, 0.3427, 0.6149], ["O", 0.2693, 0.4122, 0.621], ["Zr", 0.9066, 0.887, 0.752], ["O", 0.8424, 0.1615, 0.44], ["Sn", 0.4764, 0.2459, 0.4563], ["Sn", 0.1792, 0.7928, 0.5938], ["O", 0.2947, 0.9618, 0.6367], ["Sn", 0.2328, 0.001, 0.3007], ["O", 0.229, 0.3492, 0.817], ["O", 0.135, 0.4735, 0.5035], ["O", 0.751, 0.7214, 0.6998], ["O", 0.753, 0.4826, 0.7565], ["O", 0.0208, 0.6076, 0.8419], ["O", 0.7389, 0.6717, 0.5286], ["Sn", 0.6238, 0.5417, 0.728], ["O", 0.1217, 0.7112, 0.4179], ["O", 0.755, 0.4174, 0.5554], ["Sn", 0.0701, 0.279, 0.7737], ["O", 0.7427, 0.4847, 0.8575], ["O", 0.5921, 0.8751, 0.5345], ["O", 0.3334, 0.4113, 0.2809], ["Sn", 0.1923, 0.9204, 0.7031], ["O", 0.6318, 0.9438, 0.4148], ["O", 0.4899, 0.5591, 0.8836], ["Sn", 0.7703, 0.5034, 0.486], ["O", 0.4014, 0.4934, 0.525], ["Sn", 0.4868, 0.278, 0.3271], ["Sn", 0.4606, 0.7532, 0.4155], ["O", 0.9689, 0.1489, 0.6115], ["O", 0.0291, 0.9442, 0.6852], ["O", 0.2201, 0.163, 0.62], ["O", 0.9471, 0.3198, 0.8121], ["Sn", 0.9408, 0.4011, 0.546], ["O", 0.8231, 0.8911, 0.601], ["O", 0.6595, 0.978, 0.6284], ["O", 0.3299, 0.5345, 0.4156], ["Sn", 0.9211, 0.8431, 0.5165], ["Sn", 0.1511, 0.7305, 0.7929], ["O", 0.9433, 0.0763, 0.7822], ["O", 0.0172, 0.9558, 0.4493], ["O", 0.7884, 0.5538, 0.4059], ["O", 0.4826, 0.0467, 0.4627], ["O", 0.214, 0.8228, 0.2908], ["Sn", 0.6277, 0.599, 0.4071], ["Sn", 0.6553, 0.1398, 0.421], ["O", 0.3589, 0.7887, 0.3673], ["O", 0.8053, 0.7014, 0.9125], ["Sn", 0.9577, 0.2641, 0.3789], ["Sn", 0.8207, 0.968, 0.4297], ["Sn", 0.0085, 0.5429, 0.6763], ["O", 0.4416, 0.5002, 0.6972], ["Sn", 0.0775, 0.3167, 0.6544], ["Sn", 0.6775, 0.8235, 0.659], ["O", 0.9727, 0.656, 0.3377], ["Zr", 0.9765, 0.7671, 0.4023], ["H", 0.0452, 0.9395, 0.2397], ["H", 0.1413, 0.1951, 0.2203], ["H", 0.9976, 0.4236, 0.2061], ["H", 0.0033, 0.1684, 0.3], ["H", 0.654, 0.8749, 0.8358], ["H", 0.7996, 0.5238, 0.8863], ["H", 0.8747, 0.7912, 0.904], ["H", 0.5831, 0.7935, 0.8862]]}, "structure_after_r2scan": {"lattice_angstrom": [[11.46, 0.0, 0.0], [-5.73, 9.924, 0.0], [0.0, 0.0, 27.04]], "sites_fractional": [["Mo", 0.158, 0.7526, 0.0563], ["Se", 0.8231, 0.4196, 0.9942], ["Se", 0.8237, 0.4184, 0.1173], ["Mo", 0.3238, 0.085, 0.0559], ["Se", 0.9916, 0.7519, 0.9954], ["Se", 0.9907, 0.7523, 0.1178], ["Mo", 0.1564, 0.2519, 0.056], ["Se", 0.8235, 0.9176, 0.9941], ["Se", 0.8235, 0.919, 0.1174], ["Mo", 0.3235, 0.5846, 0.0556], ["Se", 0.9902, 0.2518, 0.994], ["Se", 0.9889, 0.2522, 0.1166], ["Mo", 0.49, 0.9187, 0.0557], ["Se", 0.1575, 0.5863, 0.9941], ["Se", 0.1573, 0.5852, 0.1169], ["Mo", 0.4882, 0.4173, 0.0568], ["Se", 0.1568, 0.0853, 0.9945], ["Se", 0.157, 0.0852, 0.1171], ["Mo", 0.6568, 0.7517, 0.0559], ["Se", 0.3231, 0.4176, 0.9944], ["Se", 0.3215, 0.4182, 0.118], ["Mo", 0.8231, 0.0849, 0.0555], ["Se", 0.4904, 0.7518, 0.9942], ["Se", 0.4899, 0.7518, 0.1171], ["Mo", 0.6566, 0.252, 0.0558], ["Se", 0.3234, 0.9186, 0.9943], ["Se", 0.3244, 0.9191, 0.1177], ["Mo", 0.8233, 0.5855, 0.0563], ["Se", 0.4897, 0.2525, 0.9945], ["Se", 0.4899, 0.2508, 0.1178], ["Mo", 0.9901, 0.9185, 0.056], ["Se", 0.6539, 0.5824, 0.9957], ["Se", 0.6563, 0.5852, 0.1179], ["Mo", 0.99, 0.4191, 0.0552], ["Se", 0.6565, 0.0854, 0.9941], ["Se", 0.6568, 0.0853, 0.1171], ["O", 0.0598, 0.8742, 0.572], ["O", 0.9949, 0.3904, 0.6176], ["O", 0.7704, 0.2208, 0.3616], ["O", 0.5815, 0.6857, 0.4589], ["O", 0.3534, 0.7509, 0.6131], ["O", 0.8016, 0.9442, 0.706], ["Sn", 0.3824, 0.5066, 0.8239], ["Sn", 0.0312, 0.994, 0.6192], ["O", 0.0061, 0.4319, 0.369], ["O", 0.6062, 0.1743, 0.649], ["Sn", 0.2413, 0.3699, 0.4725], ["O", 0.8533, 0.9476, 0.5044], ["O", 0.6644, 0.8083, 0.8686], ["O", 0.3092, 0.0987, 0.7179], ["Sn", 0.6877, 0.2965, 0.7094], ["O", 0.9488, 0.6807, 0.4805], ["O", 0.944, 0.0398, 0.3774], ["O", 0.0237, 0.5593, 0.7514], ["O", 0.0784, 0.8434, 0.7652], ["O", 0.5096, 0.1678, 0.3894], ["O", 0.0196, 0.2292, 0.3086], ["O", 0.2718, 0.7891, 0.7264], ["O", 0.7314, 0.2206, 0.7669], ["O", 0.5852, 0.4432, 0.4658], ["O", 0.2268, 0.5189, 0.3136], ["O", 0.1233, 0.26, 0.4143], ["Sn", 0.1392, 0.6294, 0.4868], ["O", 0.5442, 0.6582, 0.3615], ["Sn", 0.3685, 0.5848, 0.655], ["Sn", 0.3295, 0.2955, 0.5687], ["O", 0.5335, 0.3277, 0.7144], ["O", 0.5515, 0.9919, 0.7157], ["O", 0.9335, 0.4533, 0.4797], ["O", 0.8175, 0.4376, 0.665], ["O", 0.1099, 0.9085, 0.3648], ["O", 0.1773, 0.5018, 0.6841], ["O", 0.4903, 0.4097, 0.3686], ["Sn", 0.1422, 0.0858, 0.4015], ["O", 0.8068, 0.1842, 0.5444], ["O", 0.3453, 0.6299, 0.7872], ["O", 0.2685, 0.1517, 0.3421], ["Sn", 0.4897, 0.9561, 0.644], ["Zr", 0.3447, 0.2618, 0.6832], ["O", 0.8122, 0.7494, 0.8035], ["Sn", 0.1638, 0.3645, 0.2592], ["O", 0.3572, 0.7168, 0.4799], ["Zr", 0.8825, 0.4504, 0.8082], ["O", 0.1716, 0.2295, 0.5253], ["Sn", 0.4473, 0.8267, 0.7643], ["O", 0.1654, 0.2498, 0.7102], ["O", 0.5451, 0.6524, 0.6092], ["O", 0.2474, 0.8311, 0.5247], ["Sn", 0.1689, 0.6507, 0.342], ["O", 0.444, 0.2204, 0.5313], ["O", 0.5002, 0.7469, 0.6954], ["O", 0.1104, 0.9919, 0.2538], ["O", 0.4198, 0.1039, 0.2815], ["O", 0.5592, 0.5407, 0.7953], ["O", 0.0738, 0.7136, 0.6562], ["Sn", 0.5834, 0.2428, 0.5833], ["O", 0.304, 0.2147, 0.4449], ["Sn", 0.3713, 0.4866, 0.344], ["O", 0.6764, 0.2775, 0.4635], ["O", 0.8031, 0.7643, 0.4089], ["Sn", 0.4457, 0.8956, 0.5183], ["Sn", 0.7592, 0.0654, 0.7474], ["O", 0.6347, 0.9152, 0.7928], ["O", 0.3388, 0.8509, 0.8193], ["O", 0.5124, 0.0354, 0.5722], ["Sn", 0.8321, 0.4293, 0.3514], ["O", 0.1204, 0.221, 0.2109], ["Sn", 0.784, 0.0129, 0.5668], ["O", 0.6758, 0.3818, 0.3098], ["Sn", 0.6849, 0.6285, 0.8569], ["Sn", 0.57, 0.6573, 0.5336], ["O", 0.0745, 0.4554, 0.2298], ["O", 0.0637, 0.5991, 0.5576], ["O", 0.9364, 0.2481, 0.7117], ["O", 0.4785, 0.3243, 0.617], ["O", 0.2698, 0.3938, 0.6213], ["Zr", 0.9092, 0.8755, 0.7528], ["O", 0.8352, 0.1354, 0.441], ["Sn", 0.479, 0.2269, 0.458], ["Sn", 0.1839, 0.7744, 0.5945], ["O", 0.3026, 0.9443, 0.6373], ["Sn", 0.2306, 0.9725, 0.3017], ["O", 0.2323, 0.3275, 0.8115], ["O", 0.1391, 0.4524, 0.5047], ["O", 0.7519, 0.7031, 0.7006], ["O", 0.7546, 0.4674, 0.7582], ["O", 0.0176, 0.6171, 0.8429], ["O", 0.7447, 0.6551, 0.5279], ["Sn", 0.6244, 0.5258, 0.73], ["O", 0.1237, 0.6847, 0.4183], ["O", 0.757, 0.3956, 0.5563], ["Sn", 0.0644, 0.2658, 0.773], ["O", 0.7356, 0.4682, 0.8577], ["O", 0.5995, 0.8571, 0.533], ["O", 0.3417, 0.3866, 0.282], ["Sn", 0.1962, 0.9064, 0.7027], ["O", 0.6239, 0.919, 0.4132], ["O", 0.4908, 0.5429, 0.8847], ["Sn", 0.774, 0.4816, 0.4869], ["O", 0.4046, 0.4722, 0.5256], ["Sn", 0.4822, 0.2534, 0.3283], ["Sn", 0.4567, 0.7261, 0.4162], ["O", 0.9711, 0.1296, 0.611], ["O", 0.031, 0.925, 0.6849], ["O", 0.223, 0.1437, 0.621], ["O", 0.9758, 0.3415, 0.8143], ["Sn", 0.9447, 0.3806, 0.5466], ["O", 0.8268, 0.8709, 0.5999], ["O", 0.6622, 0.9561, 0.6272], ["O", 0.3302, 0.5089, 0.4167], ["Sn", 0.9304, 0.8234, 0.5157], ["Sn", 0.1562, 0.7278, 0.7942], ["O", 0.9337, 0.0648, 0.7814], ["O", 0.0403, 0.9266, 0.4518], ["O", 0.7907, 0.5325, 0.4063], ["O", 0.4853, 0.0273, 0.4649], ["O", 0.2143, 0.7952, 0.2921], ["Sn", 0.6302, 0.5771, 0.4084], ["Sn", 0.6521, 0.118, 0.4207], ["O", 0.3564, 0.7579, 0.3665], ["O", 0.8196, 0.6982, 0.9112], ["Sn", 0.9561, 0.2364, 0.3804], ["Sn", 0.8067, 0.9398, 0.4306], ["Sn", 0.0113, 0.5261, 0.6786], ["O", 0.4413, 0.4817, 0.6982], ["Sn", 0.0766, 0.2973, 0.6544], ["Sn", 0.6799, 0.801, 0.6577], ["O", 0.9737, 0.6275, 0.3382], ["Zr", 0.9811, 0.7427, 0.4037], ["H", 0.0551, 0.9098, 0.2357], ["H", 0.137, 0.151, 0.224], ["H", 0.0143, 0.4023, 0.2035], ["H", 0.9976, 0.1379, 0.3005], ["H", 0.6569, 0.8587, 0.8382], ["H", 0.7635, 0.478, 0.8922], ["H", 0.9069, 0.7464, 0.8952], ["H", 0.5893, 0.7871, 0.8902]]}, "definitions": "The barrier for holes is the channel's valence edge less the insulator's, and that for electrons is the insulator's conduction edge less the channel's. By our own rule, the glass's valence edge passes over one filled level for every 20 anions, which in oxides usually puts it 0.2 to 0.7 eV under the highest, and with nitrogen can put it further. Its conduction edge passes over up to as many empty levels that are spread over fewer than ten atoms.", "run_times": ["r²SCAN and HSE06 on the channel in our DFT code, 2 runs (3 to 12 atoms): 10 to 58 s each on 16 vCPUs (AMD EPYC).", "melt, quench and vibrations of the glass with PET-MAD, 6 runs (111 atoms): 1,731 to 2,697 s each on 4 vCPUs (AMD EPYC).", "r²SCAN relaxation of the glass in our DFT code, 6 runs (111 atoms): 116 to 517 s each on 16 vCPUs (AMD EPYC, Intel Xeon).", "levels of the glass in our DFT code, once with HSE06 and twice with dielectric-dependent PBE0, 6 runs (111 atoms): 345 to 764 s each on 16 vCPUs (AMD EPYC, Intel Xeon).", "melt and quench of the film with PET-MAD, 16 runs (141 atoms): 1,997 to 3,163 s each on 4 vCPUs (AMD EPYC).", "relaxation of the sheet on the film with PET-MAD and D3, 16 runs (177 atoms): 268 to 805 s each on 4 vCPUs (AMD EPYC, Intel Xeon).", "r²SCAN+rVV10 relaxation of the stack in our DFT code, 16 runs (177 atoms): 80 to 367 s each on 16 vCPUs (AMD EPYC, Intel Xeon)."]}